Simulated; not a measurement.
{"property": "capture of carriers at a defect's level", "host": "anatase TiO₂", "formula": "TiO2", "space_group": "I4_1/amd", "defect": "Cr on a site of Ti", "symbol": "Cr_Ti", "level": "(+3/+2)", "series": ["Capture at the levels of Cr_Ti in anatase TiO₂", "Capture at the (+3/+2) level of Cr_Ti in anatase TiO₂, alone and with a neighbouring defect", "Capture at the (+3/+2) level of defects on a site of Ti in anatase TiO₂", "Capture at the (+3/+2) level of Cr on a cation's site, in several hosts"], "method": "Every value is calculated by DFT, and not measured, in our plane-wave PAW DFT code. Each is under its method's name: the screened hybrid HSE06; DD-r²SCAN, which is r²SCAN with a share of 1/ε∞ = 0.166 of unscreened exact exchange; the middle-range hybrid HISS; or plain r²SCAN, whose gap is too narrow. The cell has 162 sites, on r²SCAN's lattice, with one mean-value k-point and smooth cutoffs centred on 510 eV (HSE06 and HISS) and 540 eV (DD-r²SCAN and r²SCAN). Each charge's start came from a search of many sites, shapes and spins in r²SCAN and HSE06. HSE06 relaxed those starts. To find two states that a downhill path joins, one charge's structure is then given the other charge and relaxed. Each method relaxed both states at those spins, and followed each along the line through the minima, with closed shells kept unpolarised. Lower electronic states were searched for at both minima's structures, and not at the other points. The points take a looser SCF tolerance than the default, which moved a test's energy by under 0.2 meV. Where the carrier leaves its orbital on the defect, the difference of the two curves is extended as a straight line. Levels have Kumagai and Oba's correction (Phys. Rev. B 89, 195205), and count from that method's own band edges. The ions beyond the cell are added, as a second vibration that a point charge displaces, to the relaxation energies, Huang–Rhys factors, light, barriers and cross-sections. Cross-sections follow Alkauskas, Yan and Van de Walle (Phys. Rev. B 90, 075202), on each method's anharmonic curves. All take HSE06's electron–phonon coupling with the bands within 26 meV of the edge, uncorrected for the cell's charge, and a point charge's Sommerfeld factor at HSE06's harmonic mean mass. That analysis is by our own code. There is no spin–orbit coupling, dispersion term, vibrational entropy or narrowing of the gap by vibrations.", "lab_check": {"result": "This kind missed most of the marks that were set before it was compared with measurements. Only its levels passed. The figures are HSE06's, mostly for Si, Ge and GaN, and no gate oxide or silicon nitride was checked.", "levels": "Passed in HSE06 and DD-r²SCAN, and missed in the other two. 55 of 57 were found, and missed by 0.13 eV on average (10% of the gap), and by up to 0.67. DD-r²SCAN's missed by 0.13, HISS's by 0.18 and r²SCAN's by 0.28. Differences within a host missed by 0.14 eV, which is 90% of their mean size, though those over 0.2 eV had the right sign in 93% of pairs. The only three in oxides (Ga₂O₃ and ZnO) were all about 0.4 eV too shallow (34 to 71% of their depth). HSE06's gaps of GaN and AlN are 8% too narrow, and the other hybrids' 5 to 16% too wide. Oxides' gaps may be further off.", "relaxation_energies": "Missed. 20 were too large by 0.17 eV on average (53% of the measured mean), as an offset and not a factor, and the other hybrids' were larger still. In GaN about 0.07 eV of that comes from how the measured ones are defined. Changes within a host were good to 28%, and those over 0.1 eV had the right sign in 96% of pairs. Ten phonon energies were 37% too low, largely as they leave out the ions beyond the cell.", "light": "Missed. All 16 energies were too low, by 0.45 eV on average (17%; DD-r²SCAN's missed by 12% and HISS's by 11%) and by up to 1.3 in ZnO, though changes over 0.2 eV within a host all had the right sign. Ten widths in GaN were within 11% on average, but their order was unreliable.", "cross_sections": "Missed badly. 30 of 44 got a value. The 16 that release under three times their relaxation energy were off by a median factor of 10, and by up to 10⁵. The other 14 were off by a median factor of about 6,000, and by up to 10¹⁰ or more, nearly all too low, as were all 7 at attractive centres.", "barriers": "Missed. The cross-sections' own had a value for only 11, which missed by 0.02 eV on average, or as much as their size. Of the 16 classical barriers on the curves, 8 were under 0.1 eV, and the rest were 0.12 to 2.3 eV. So a high barrier or a small cross-section here doesn't show that the real capture is slow."}, "known_error": "A random sample, of 69 levels of 25 defects, was repeated in HSE06 in a cell about twice as large, at one k-point. In gaps over 2 eV the levels moved by 0.3% of the gap on average, the relaxation energies by 1.5% of their mean and the barriers by 5% of theirs. In narrower gaps those were 1.3%, 7% and 27%, the last mostly in a few cases. Cross-sections typically moved under twofold, but at worst by over 10⁵ (in Ge). By the later, fuller set of those repeats, about one in nine distances between the minima, and one in seven Huang–Rhys factors, moved by 10% or more. Searching 26 crossings in all coordinates changed their barriers by about 20% of their mean, and lowered 5 by over 0.1 eV. In a small cell, VASP's HSE06 repeated 172 sums of the two relaxation energies to 0.3% of their mean in the wider gaps, and to 0.5% in the narrower. In one more it ended in another electronic state, and was 55% higher. A barrier that rests on an extended curve is rough. Searching 47 defects again, with three times the random moves, found a state that was over 0.1 eV lower at 5 of their 154 stable charges (3%), all in oxides.", "definitions": "Q is the mass-weighted distance along the straight line from the higher charge's minimum (x = 0) to the lower's (x = 1). A charge's relaxation energy is its energy at the other's structure above its own minimum. Its phonon energy is from the cell's curvature along Q about that minimum, and its Huang–Rhys factor counts the phonons in its relaxation. A barrier on the curves is the least classical energy at which the two states meet, with the carrier at its band's edge. Tunnelling or a crossing off the line can make a real activation energy far lower, and a repulsive centre's field adds to it. Marcus's is (released − λ)²/4λ, for the mean relaxation energy λ, where the two are within twofold. A capture is inverted if it releases more than the final charge's relaxation energy. Light's energies are vertical ones, between the level and that band's edge. They're given where they lie in the gap and both charges keep the carrier on the defect, and don't show that it glows. A width is at half height, for a Gaussian. It takes one vibration along the line for all those in the cell, and so is narrower than they would give wherever soft and stiff ones both take part. A cross-section is for direct capture by many phonons alone, into one final structure, and is the coefficient over √(3kT/m), with the density-of-states mass. It leaves out capture through excited or hydrogen-like states, other vibrations, Auger capture and light, so a real one can be far larger. The carrier is taken to be in its band, though many oxides trap holes by themselves. A host's atom between the sites, with an empty site beside it, has sometimes just swung aside by about 1 Å, with its bonds whole. A small v is a vacancy.", "notes_with_values_in_HSE06_unless_they_name_another_method": ["In this host HSE06 traps a hole with no defect, about 0.51 eV from its band's edge. So a defect binds one only by as much as its level is deeper than that.", "Some of these results are doubtful; see the notes after them."], "band_gap_eV": {"HSE06": 3.68, "DD-r²SCAN": 3.97, "HISS": 4.47, "r²SCAN": 2.52}, "level_above_valence_band_eV": {"HSE06": 0.62, "DD-r²SCAN": 0.74, "HISS": 0.59, "r²SCAN": 0.49}, "distance_between_the_minima_u½Å": {"HSE06": 3.13, "DD-r²SCAN": 2.84, "HISS": 3.11, "r²SCAN": 2.29}, "longest_move_of_an_atom_Å": {"HSE06": 0.23, "DD-r²SCAN": 0.18, "HISS": 0.23, "r²SCAN": 0.13}, "part_of_each_relaxation_energy_from_ions_beyond_the_cell_eV": 0.24, "states": [{"charge": 3, "net_spin_μB": 1, "structure_in_HSE06": "One Cr lies on a 6-fold site of Ti, with 6 O at 1.60 to 2.13 Å.", "relaxation_energy_eV": {"HSE06": 1.02, "DD-r²SCAN": 0.92, "HISS": 1.15, "r²SCAN": 0.77}, "phonon_energy_meV": {"HSE06": 32, "DD-r²SCAN": 33, "HISS": 35, "r²SCAN": 32}, "Huang_Rhys_factor": {"HSE06": 27.0, "DD-r²SCAN": 23.0, "HISS": 29.0, "r²SCAN": 19.0}}, {"charge": 2, "net_spin_μB": 2, "structure_in_HSE06": "One Cr lies on a 6-fold site of Ti, with 6 O at 1.61 to 2.06 Å.", "relaxation_energy_eV": {"HSE06": 1.23, "DD-r²SCAN": 1.19, "HISS": 1.4, "r²SCAN": 0.94}, "phonon_energy_meV": {"HSE06": 30, "DD-r²SCAN": 33, "HISS": 32, "r²SCAN": 34}, "Huang_Rhys_factor": {"HSE06": 35.0, "DD-r²SCAN": 32.0, "HISS": 38.0, "r²SCAN": 23.0}}], "electron_capture": {"reaction": "Cr_Ti(+3) + e⁻ → Cr_Ti(+2)", "centre": "attractive", "energy_released_eV": {"HSE06": 3.05, "DD-r²SCAN": 3.23, "HISS": 3.88, "r²SCAN": 2.03}, "barrier_rests_on_an_extended_curve_in": "HSE06, DD-r²SCAN, HISS and r²SCAN", "Marcus's_barrier_eV": {"HSE06": 0.83, "DD-r²SCAN": 1.12, "HISS": 1.33, "r²SCAN": 0.41}, "emitted_light_eV": {"HSE06": 1.82, "DD-r²SCAN": 2.04, "HISS": 2.48, "r²SCAN": 1.09}, "its_width_at_0_K_eV": {"HISS": 0.58}, "doubts_on_the_cross_section": "The coupling was taken at a minimum beyond the stretch over which the curves follow one orbital, so it may be another orbital's. An attractive centre often captures much faster through its hydrogen-like states.", "direct_multiphonon_cross_section_at_300_K_cm²": {"HSE06": 9.6e-23, "DD-r²SCAN": 5.6e-24, "HISS": "under 1e-24", "r²SCAN": 1.6e-18}, "in_HSE06": {"coupling_eV_per_u½Å": 0.015, "coupling_taken_at": "Cr_Ti(+3)", "Sommerfeld_factor_at_300_K": 8.0, "coefficient_at_300_K_cm³_per_s": 1.2e-15, "cross_section_cm²": {"150 K": 1.8e-23, "450 K": 6.7e-22}, "its_activation_energy_near_300_K_eV": 0.1}}, "hole_capture": {"reaction": "Cr_Ti(+2) + h⁺ → Cr_Ti(+3)", "centre": "repulsive", "energy_released_eV": {"HSE06": 0.62, "DD-r²SCAN": 0.74, "HISS": 0.59, "r²SCAN": 0.49}, "barrier_rests_on_an_extended_curve_in": "DD-r²SCAN", "barrier_on_the_curves_eV": {"HSE06": 0.05, "DD-r²SCAN": 0.02, "HISS": 0.09, "r²SCAN": 0.03}, "Marcus's_barrier_eV": {"HSE06": 0.06, "DD-r²SCAN": 0.02, "HISS": 0.09, "r²SCAN": 0.04}, "absorbed_light_that_frees_the_carrier_eV": {"HSE06": 1.85, "DD-r²SCAN": 1.93, "HISS": 1.98, "r²SCAN": 1.43}, "doubts_on_the_cross_section": "The coupling was taken at a minimum beyond the stretch over which the curves follow one orbital, so it may be another orbital's.", "direct_multiphonon_cross_section_at_300_K_cm²": {"HSE06": 6.9e-18, "DD-r²SCAN": 1.5e-17, "HISS": 1.4e-18, "r²SCAN": 8.7e-18}, "its_range_among_the_hybrids_in_decades": 1.0, "in_HSE06": {"coupling_eV_per_u½Å": 0.0074, "coupling_taken_at": "Cr_Ti(+3)", "Sommerfeld_factor_at_300_K": 0.024, "coefficient_at_300_K_cm³_per_s": 6.6e-11, "cross_section_cm²": {"150 K": 1.7e-18, "450 K": 1.3e-17}, "its_activation_energy_near_300_K_eV": 0.05}}, "agreement_between_methods": {"the_level_lies": {"in the gap's lower half": "HSE06, DD-r²SCAN, HISS and r²SCAN"}, "the_lower_barrier_on_the_curves_is": {"the hole's": "HSE06, DD-r²SCAN, HISS and r²SCAN"}, "the_electron's_capture_is": {"inverted": "HSE06, DD-r²SCAN, HISS and r²SCAN"}, "the_hole's_capture_is": {"not inverted": "HSE06, DD-r²SCAN, HISS and r²SCAN"}, "range_of_λ_among_the_hybrids_as_percent_of_its_mean": 19}, "atoms_in_HSE06": {"orbital_that_takes_the_carrier": "By Löwdin's projections at x = 0.5 and one k-point, which can make like atoms differ, it has 65% on Cr1 (mostly d), 11% on O2 (mostly p) and 10% on O3 (mostly p), and 0% on the half of the atoms that is furthest from the defect.", "bonds_and_near_distances_that_change_most_Å_from_+3_to_+2": ["O3–Cr1 1.773 → 2.060", "Ti2–O2 2.284 → 2.020", "Ti4–O2 2.253 → 2.015", "O2–Cr1 1.653 → 1.858", "O3–Ti3 2.138 → 1.942", "Ti1–O3 2.072 → 1.920"], "columns": "atom | place at x = 0, in Å from the defect's middle | move to x = 1, in Å | moments at x = 0 and 1, in μB | Bader charges likewise", "nearest_atoms": ["Cr1 | 0.00 0.00 0.00 | -0.07 0.04 0.16 | -0.01 1.05 | 2.35 2.27", "O1 | -0.10 -1.59 -0.14 | 0.02 0.06 -0.05 | -0.01 -0.13 | -0.85 -0.91", "O3 | -0.15 0.21 -1.75 | 0.07 0.01 -0.14 | 0.00 0.03 | -1.05 -1.19", "O4 | -0.04 0.26 1.87 | -0.04 -0.07 0.06 | 0.00 -0.02 | -1.11 -1.08", "O5 | -1.87 0.28 0.39 | -0.04 0.04 0.02 | 0.03 0.07 | -1.14 -1.15", "O6 | -0.10 2.11 -0.25 | 0.02 -0.09 0.03 | 0.85 0.83 | -0.73 -0.74", "Ti1 | -0.11 -1.72 -2.52 | 0.03 0.11 0.02 | 0.00 0.00 | 2.41 2.43", "Ti2 | 1.82 0.27 2.50 | 0.06 -0.01 -0.08 | 0.00 0.01 | 2.43 2.45", "Ti3 | -0.11 2.23 -2.45 | 0.02 -0.16 -0.01 | 0.01 0.01 | 2.43 2.44", "Ti4 | 3.85 0.24 -0.03 | -0.14 0.01 0.00 | 0.00 0.00 | 2.43 2.46"]}, "curves_in_HSE06": {"columns": "x | Q in u½Å | the cell's energy in eV above its own minimum, of Cr_Ti(+3) | of Cr_Ti(+2). Brackets mark a point that the curve leaves out, as one charge's electrons are changing their state there or before it, and a dash one that wasn't obtained.", "points": ["-1.10 | -3.45 | 2.650 | –", "-0.87 | -2.72 | 1.448 | –", "-0.62 | -1.95 | 0.646 | –", "-0.38 | -1.18 | 0.206 | (1.697)", "0.00 | 0.00 | 0.000 | (0.986)", "0.25 | 0.78 | 0.065 | 0.549", "0.50 | 1.56 | 0.233 | 0.244", "0.75 | 2.34 | 0.473 | 0.062", "1.00 | 3.13 | 0.772 | 0.000", "1.38 | 4.30 | (0.931) | 0.163", "1.71 | 5.34 | (1.376) | 0.642", "2.01 | 6.28 | (2.144) | 1.444", "2.29 | 7.17 | (3.308) | 2.647"]}, "host_crystal": {"primitive_cell_Å": ["-3.7775 0.0000 0.0000", "0.0000 -3.7775 0.0000", "1.8888 1.8888 4.7904"], "supercell_matrix": [[2, -1, 2], [1, -2, -2], [4, 1, 1]], "nearest_image_Å": 12.8, "means_over_directions_in_r²SCAN": {"optical_permittivity": 6.02, "static_permittivity": 47.8, "mean_longitudinal_optical_phonon_meV": 100}, "masses_of_one_band_and_valley_in_HSE06": {"electron": {"density_of_states": 0.86, "harmonic_mean": 0.61}, "hole": {"density_of_states": 1.5, "harmonic_mean": 1.4}}}, "notes_on_the_results": {"notes_with_values_in_HSE06_unless_they_name_another_method": ["The search for starts, in HSE06 or r²SCAN, met a state well under its own lowest Cr_Ti(+3), at this charge or another, in which the host had rearranged further or another defect had formed. That state wasn't taken as a start.", "In the search for starts Cr_Ti(+3) had another spin within 0.1 eV, so its spin is undecided.", "The search for starts, in HSE06 or r²SCAN, met a state well under its own lowest Cr_Ti(+2), at this charge or another, in which the host had rearranged further or another defect had formed. That state wasn't taken as a start.", "In the search for starts Cr_Ti(+2) had another spin within 0.1 eV, so its spin is undecided.", "In r²SCAN the search's lowest Cr_Ti(+2) had a net spin of 0 μB, but that method's values here are at HSE06's spin.", "At the other charge's structure Cr_Ti(+2) has a lower electronic state than the one whose values are given: by 0.27 eV in r²SCAN (net spin 0 μB).", "In HSE06, DD-r²SCAN and r²SCAN the carrier changes its orbital on the defect between the minima. The curves keep to one orbital, so barriers beyond that change are less sure.", "With no defect, this host traps two holes in HSE06 as an O–O bond, and this level is little deeper than that, if at all. "]}, "run_times": ["HSE06 relaxation and search for lower electronic states in our DFT code, 3 runs (162 atoms): 45 to 64 s each on one H100.", "HSE06 in our DFT code: both charges' relaxations, the points of both curves, and the searches for lower electronic states (162 atoms): 297 s on one H100.", "HSE06 relaxation of the perfect supercell, and band edges in the primitive cell, in our DFT code (162 atoms): 15 s on one H100.", "HSE06 electron–phonon couplings with the band edges in our DFT code (162 atoms): 136 s on one H100.", "DD-r²SCAN in our DFT code: both charges' relaxations, the points of both curves, and the searches for lower electronic states (162 atoms): 388 s on one H100.", "DD-r²SCAN relaxation of the perfect supercell, and band edges in the primitive cell, in our DFT code (162 atoms): 18 s on one H100.", "HISS in our DFT code: both charges' relaxations, the points of both curves, and the searches for lower electronic states (162 atoms): 481 s on one H100.", "HISS relaxation of the perfect supercell, and band edges in the primitive cell, in our DFT code (162 atoms): 43 s on one H100.", "r²SCAN in our DFT code: both charges' relaxations, the points of both curves, and the searches for lower electronic states (162 atoms): 1,526 s on 32 vCPUs (AMD EPYC 9755).", "r²SCAN relaxation of the perfect supercell, and band edges in the primitive cell, in our DFT code (162 atoms): 27 s on 32 vCPUs (AMD EPYC 9755)."]}